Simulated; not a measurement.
{"formula": "Ho(OH)2Cl", "space_group": "P2_1/m", "property": "phonon spectrum", "method": {"name": "harmonic phonons by finite displacements in r²SCAN+rVV10", "program": "Our DFT code for the forces and phonopy 4.13 for the interpolation, with our own scripts for the force constants and sums", "known_error": "In our tests of r²SCAN on insulators without moments, the highest optical frequency at Γ, without any longitudinal shift, was typically 1.3% from the measured one (91 crystals) and the entropy at 298 K 1.2% (62), with nine in ten within about 6 and 4%, but one soft polar mode was 30% too low."}, "notes": ["The force constants are from frozen waves at 10 distinct wavevectors, on a superlattice that is at least 13 Å across.", "The LO–TO splitting is from Born charges and ε∞ found by perturbation theory in our DFT code with r²SCAN.", "The optical frequencies at Γ are without the shift of the longitudinal modes.", "The sums over the modes are given whether or not the crystal survives to each temperature, and leave out anharmonicity and thermal expansion.", "The sums also lack the part of the 4f electrons that are held in the core.", "An instability between the calculated wavevectors could be missed, as could a weak one to a uniform strain.", "The Debye temperature is that of a Debye spectrum with the same mean frequency, and can lie far from the usual one, which rests on the sound waves.", "The dispersion's lines are in the reciprocal axes of the conventional cell, and run from Γ up to the wave that doubles the primitive cell. A point with * is interpolated, which is least sure for the lowest branches, and can make a real mode imaginary. At ζ = 0 the longitudinal modes have their shift for that direction.", "Wavevectors q are in the reciprocal axes of the conventional cell.", "Our tests of these vibrations against measurement had no crystal with a partly filled 4f shell in the core.", "The remaining notes are on the crystal's structure and ground state.", "Ho is calculated as trivalent, with its 4f electrons held in the core, so their moment and levels are left out. Its PAW file is pslibrary's, regenerated with an added f projector that was set by agreement with VASP.", "The gap in r²SCAN+rVV10 is usually too narrow, but the 4f levels that are left out, above all Pr's and Tb's, can really lie inside a wide gap, and make the real one narrower still."], "structure": {"cell": {"a": 6.112, "b": 3.578, "c": 6.561, "beta": 106.97}, "sites": [["Ho", "2e", 0.2132, 0.25, 0.3863], ["O", "2e", 0.0506, 0.25, 0.6614], ["O", "2e", 0.6039, 0.25, 0.4095], ["H", "2e", 0.1496, 0.25, 0.8067], ["H", "2e", 0.6236, 0.25, 0.2683], ["Cl", "2e", 0.7321, 0.25, 0.9297]], "relaxed_in": "r²SCAN+rVV10", "starting_structure": "a measured one from the Crystallography Open Database"}, "values": {"has_imaginary_modes": false, "highest_frequency_cm-1": 3721, "optical_frequencies_at_gamma_cm-1": [105, 107, 110, 138, 153, 156, 166, 187, 204, 283, 295, 318, 325, 336, 360, 374, 394, 402, 426, 448, 477, 578, 609, 733, 739, 742, 750, 805, 832, 3684, 3684, 3698, 3701], "highest_longitudinal_frequency_at_gamma_cm-1": 3721, "frequencies_at_zone_boundary_cm-1": {"q = (0, 0, 1/2)": [31, 48, 74, 94, 102, 118, 138, 150, 154, 170, 207, 229, 283, 295, 315, 328, 336, 365, 374, 392, 421, 425, 449, 489, 585, 603, 732, 735, 746, 754, 817, 832, 3684, 3685, 3704, 3719], "q = (1/2, 0, 0)": [41, 59, 79, 84, 122, 131, 140, 144, 147, 161, 189, 204, 285, 306, 308, 345, 352, 367, 378, 385, 421, 425, 466, 470, 590, 597, 745, 745, 752, 803, 807, 819, 3685, 3687, 3698, 3701], "q = (1/2, 0, 1/2)": [56, 80, 84, 86, 116, 129, 136, 139, 147, 149, 184, 209, 288, 304, 309, 345, 350, 363, 378, 392, 420, 421, 464, 465, 585, 603, 741, 748, 748, 790, 811, 816, 3684, 3685, 3706, 3707], "q = (0, 1/2, 0)": [70, 70, 122, 122, 136, 136, 177, 177, 181, 181, 196, 196, 276, 276, 333, 333, 344, 344, 387, 387, 433, 433, 449, 449, 650, 650, 688, 688, 801, 801, 848, 848, 3684, 3684, 3692, 3692], "q = (1/2, 1/2, 1/2)": [71, 71, 112, 112, 132, 132, 177, 177, 180, 180, 200, 200, 289, 289, 309, 309, 355, 355, 395, 395, 404, 404, 467, 467, 661, 661, 662, 662, 794, 794, 869, 869, 3684, 3684, 3693, 3693], "q = (0, 1/2, 1/2)": [79, 79, 122, 122, 137, 137, 171, 171, 179, 179, 196, 196, 272, 272, 335, 335, 350, 350, 384, 384, 432, 432, 448, 448, 646, 646, 684, 684, 807, 807, 848, 848, 3684, 3684, 3692, 3692], "q = (1/2, 1/2, 0)": [82, 82, 112, 112, 126, 126, 180, 180, 182, 182, 196, 196, 289, 289, 307, 307, 357, 357, 394, 394, 402, 402, 468, 468, 659, 659, 668, 668, 795, 795, 866, 866, 3684, 3684, 3692, 3692]}, "dispersion_cm-1": {"(ζ, 0, 0)": {"ζ = 0": [0, 0, 0, 105, 110, 135, 138, 153, 156, 166, 187, 204, 283, 317, 325, 330, 336, 374, 391, 394, 415, 426, 448, 477, 578, 609, 733, 739, 750, 799, 813, 832, 3684, 3687, 3698, 3701], "ζ = 1/4*": [24, 45, 53, 102, 104, 131, 140, 151, 156, 162, 188, 205, 284, 311, 314, 342, 346, 372, 376, 390, 421, 427, 456, 474, 582, 605, 741, 742, 749, 800, 811, 827, 3684, 3687, 3698, 3701], "ζ = 1/2": [41, 59, 79, 84, 122, 131, 140, 144, 147, 161, 189, 204, 285, 306, 308, 345, 352, 367, 378, 385, 421, 425, 466, 470, 590, 597, 745, 745, 752, 803, 807, 819, 3685, 3687, 3698, 3701]}, "(0, ζ, 0)": {"ζ = 0": [0, 0, 0, 105, 107, 110, 153, 156, 166, 170, 187, 204, 295, 317, 318, 336, 355, 360, 374, 394, 402, 426, 448, 477, 609, 705, 733, 739, 742, 750, 805, 832, 3684, 3684, 3698, 3701], "ζ = 1/4*": [52, 71, 92, 112, 119, 148, 149, 158, 179, 183, 187, 193, 292, 300, 312, 334, 343, 354, 387, 396, 418, 421, 445, 468, 625, 688, 690, 706, 779, 799, 828, 830, 3684, 3685, 3695, 3696], "ζ = 1/2": [70, 70, 122, 122, 136, 136, 177, 177, 181, 181, 196, 196, 276, 276, 333, 333, 344, 344, 387, 387, 433, 433, 449, 449, 650, 650, 688, 688, 801, 801, 848, 848, 3684, 3684, 3692, 3692]}, "(0, 0, ζ)": {"ζ = 0": [0, 0, 0, 105, 110, 113, 138, 153, 156, 166, 204, 246, 283, 295, 317, 325, 336, 360, 374, 394, 419, 426, 448, 492, 578, 609, 733, 739, 742, 750, 816, 832, 3684, 3684, 3701, 3721], "ζ = 1/4*": [21, 32, 52, 99, 106, 115, 138, 152, 155, 168, 205, 239, 283, 294, 317, 327, 336, 363, 374, 393, 420, 426, 448, 491, 581, 606, 732, 737, 744, 752, 817, 832, 3684, 3685, 3703, 3720], "ζ = 1/2": [31, 48, 74, 94, 102, 118, 138, 150, 154, 170, 207, 229, 283, 295, 315, 328, 336, 365, 374, 392, 421, 425, 449, 489, 585, 603, 732, 735, 746, 754, 817, 832, 3684, 3685, 3704, 3719]}}, "density_of_states": {"bin_width_cm-1": 200, "percent_of_modes": [32, 23, 12, 14, 7, 0, 0, 0, 0, 0, 0, 0, 0, 0, 0, 0, 0, 0, 11]}, "mean_frequency_cm-1": 744, "mean_frequency_by_element_cm-1": {"Ho": 131, "O": 440, "H": 1642, "Cl": 169}, "debye_temperature_of_the_mean_frequency_K": 1427, "widest_gap_cm-1": 2815, "branch_groups": [{"branches": 12, "range_cm-1": [0, 246], "kinetic_energy_percent": {"Cl": 48, "Ho": 46}}, {"branches": 12, "range_cm-1": [272, 492], "kinetic_energy_percent": {"O": 88}}, {"branches": 8, "range_cm-1": [578, 869], "kinetic_energy_percent": {"H": 93}}, {"branches": 4, "range_cm-1": [3684, 3721], "kinetic_energy_percent": {"H": 94}}], "zero_point_energy_meV_per_atom": 138.4, "vibrational_free_energy_meV_per_atom": {"50 K": 138, "100 K": 136, "200 K": 128, "298 K": 112, "600 K": 34, "1000 K": -119}, "vibrational_entropy_J_per_K_mol_atoms": {"50 K": 1.5, "100 K": 5.0, "200 K": 12.0, "298 K": 18.0, "600 K": 31.0, "1000 K": 41.8}, "isochoric_heat_capacity_J_per_K_mol_atoms": {"50 K": 3.0, "100 K": 7.3, "200 K": 13.2, "298 K": 16.5, "600 K": 20.3, "1000 K": 21.8}, "isochoric_specific_heat_at_298_K_J_per_g_K": 0.422, "mean_on_site_force_constant_N_per_m": {"Ho": 231, "O": 390, "H": 275, "Cl": 67}, "rms_displacement_along_one_axis_at_298_K_Å": {"Ho": 0.079, "O": 0.088, "H": 0.161, "Cl": 0.106}, "rms_displacement_along_one_axis_at_0_K_Å": {"Ho": 0.032, "O": 0.057, "H": 0.139, "Cl": 0.056}, "rms_displacement_by_axis_at_298_K_Å": {"Ho": {"a": 0.075, "b": 0.065, "c": 0.089}, "O": {"a": 0.085, "b": 0.088, "c": 0.089}, "H": {"a": 0.167, "b": 0.185, "c": 0.127}, "Cl": {"a": 0.116, "b": 0.098, "c": 0.095}}}, "ground_state": {"method": "r²SCAN+rVV10", "program": "our DFT code", "energy_above_hull_meV_per_atom": 0, "magnetic_order_without_4f_moments": "none"}, "notes_on_the_results": {"notes": ["The zone's boundary is listed only where a wave doubles the cell. The softest mode there has 83% of its kinetic energy on Ho and 14% on O, and moves the atoms mostly along a."]}, "run_times": {"this_property": ["Our DFT code, r²SCAN+rVV10 single point, 25 runs (12 atoms, 96 k-points): 8 to 15 s each on 4 vCPUs (AMD EPYC), summing to 5.2 min.", "Our DFT code, r²SCAN+rVV10 single point, 108 runs: from 5 s (24 atoms, 48 k-points) to 41 s (48 atoms, 24 k-points) on 16 vCPUs, summing to 23 min.", "Our DFT code, r²SCAN DFPT permittivity and Born charges with their ground state (12 atoms, 72 k-points, 288-point k-mesh for the field's response in a reduced basis, 576-point k-mesh for the sum of the electric susceptibility): 62 s on 16 vCPUs (AMD EPYC).", "phonopy, phonon spectrum and thermal properties from given force constants (12 atoms): 4 s on 4 vCPUs (AMD EPYC).", "phonopy, phonon density of states from given force constants (12 atoms): 2 s on 4 vCPUs (AMD EPYC).", "phonopy, phonon dispersion from given force constants (12 atoms): 2 s on 4 vCPUs (AMD EPYC).", "Together these used 6.8 vCPU-hours."]}}